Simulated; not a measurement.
{"formula": "Cs4AmO4", "space_group": "C2/m", "property": "refractive index and optical absorption", "method": {"name": "r²SCAN by independent particles, moved to HSE06's gap, without excitons, local fields, phonons or spin–orbit coupling", "program": "dft", "known_error": "We have no test on magnets, and in our tests on 54 other crystals with direct gaps over 1.2 eV, it missed the refractive index measured below the gap by 3% on average."}, "notes": ["Spin–orbit coupling, which is left out, splits a partly filled f shell, and may change the gap and this spectrum markedly.", "The onsets share the error of HSE06's gap. We have no test on such magnets, and in our tests on four magnetic dioxides of actinides HSE06 missed the measured gap by 0.3 eV on average.", "The remaining notes are on the crystal's structure and ground state.", "Nearly all the compounds of Am from which the hull is built are copies of like elements' compounds, so a missing competing phase is likelier than usual.", "A partly filled 5f shell has several states in r²SCAN, and a calculation can end in one that is up to 0.1 eV per atom above the lowest, with another gap and another ranking of the magnetic orders. In our tests against measurement, r²SCAN bound trivalent americium too weakly, by about 0.8 eV for each Am atom, and tetravalent by 0.4. So it can make americium divalent where it really isn't.", "r²SCAN puts the filled 5f levels of americium too high and the empty ones too low, so the real gap may be much wider than r²SCAN's, as it was by 1.5 to 2 eV in our tests of three dioxides.", "r²SCAN can choose the wrong magnetic order, or give one to a crystal that really has none."], "caution": "Some of these results are doubtful; see the notes after them.", "structure": {"cell": {"a": 13.779, "b": 3.767, "c": 10.141, "beta": 121.23}, "sites": [["Cs", "4i", 0.2089, 0, 0.8093], ["Cs", "4i", 0.403, 0, 0.6201], ["Am", "2a", 0, 0, 0], ["O", "4i", 0.1483, 0, 0.2297], ["O", "4i", 0.4301, 0, 0.0661]], "relaxed_in": "r²SCAN", "starting_structure": "a guess, made by putting other elements into another crystal's structure, with its cell estimated from like compounds, by learned potentials and a fit to DFT's volumes"}, "values": {"refractive_index_at_long_wavelengths": 1.98, "electronic_permittivity": 3.92, "refractive_index_at_589_nm": 2.05, "refractive_index_at_589_nm_by_polarisation": {"along a": 1.96, "along b": 2.07, "perpendicular to the ab plane": 2.13}, "birefringence_at_long_wavelengths": 0.093, "birefringence_at_589_nm": 0.174, "abbe_number": null, "onset_of_direct_absorption_at_1_per_μm_eV": 1.86, "onset_above_band_gap_eV": 0.01, "onset_of_direct_absorption_at_10_per_μm_eV": 3.56, "direct_absorption_at_589_nm_per_μm": 1.1, "efficiency_of_an_ideal_solar_cell_0.5_μm_thick_by_direct_absorption_percent": 21.7}, "ground_state": {"method": "r²SCAN", "program": "dft", "energy_above_hull_meV_per_atom": 0, "magnetic_order": "ferromagnetic", "kind_of_order_is_decided_in_this_method": false}, "notes_on_the_results": {"notes": ["Every transition is moved up by 1.10 eV, which makes the least direct gap 1.85 eV, as in HSE06. That is also its band gap.", "The transition across r²SCAN's least direct gap, at Γ, is weak: its Kane energy 2|p|²/m is 0.16 eV, as a mean over polarisations. The first transition at that point whose mean Kane energy is 1 eV or more lies 2.41 eV higher.", "Some polarisation reaches 1 per μm at 1.85 eV, and at 2.29 eV all of them do, a spread of 0.44 eV. The first polarisation lies along b and the last nearly perpendicular to the bc plane, 90° apart. In between, the strongest absorption falls back to 1.2 per μm, at 2.20 eV.", "Up to 9 eV, the mean ε₂, smoothed by 0.1 eV, has peaks of 1.2 at 3.6 eV, 4.3 at 5.6 eV and 3.1 at 7.8 eV.", "Light of 589 nm lies above the direct gap, so the index there is the real part of a complex one, which we haven't tested and which can change fast with the wavelength. The mean index doesn't rise from 656 nm to 486, where it is 2.15 and 2.06, so it has no Abbe number.", "Sunlight (AM1.5G) offers 18.2 mA/cm² above the band gap of 1.85 eV, of which a film 500 nm thick on a mirror, with no reflection at its front, absorbs 15.2. With only the radiative loss of a perfect absorber with that gap, a film's efficiency would be 21.7%. That is as uncertain as the absorption near the edge.", "The shift exceeds the gap that it corrects, so the strength of the absorption near the edge is uncertain. Where that absorption is strong, the index is uncertain too, even at long wavelengths. In a magnet one shift for all transitions is crude, and those within an ion's own shell, which colour many such crystals, are missing. With Am, spin–orbit coupling could lower the edge by anything from almost nothing to about 1.2 eV, and no value from this spectrum is corrected for that. If p, d or f levels of Am form a band edge, spin–orbit coupling mixes them, which can brighten a weak or forbidden transition, though not one that parity forbids, and can shrink the spread between polarisations. r²SCAN misplaces the f levels of Am, so the transitions from or to them are unreliable.", "The remaining notes are on the crystal's structure and ground state.", "The ground state's moments on americium are the spins alone, without the orbital moments that spin–orbit coupling brings. The real moments on americium, and their order, may be quite different, or they may vanish.", "The magnetic order is undecided, since the lowest states are too close to rank with confidence."]}, "run_times": {"this_property": ["HSE06 single point with band energies, 2 runs (9 atoms, 36 k-points, bands at 7 k-points, spin-polarised): 4.5 to 5.4 min each on 16 vCPUs (Intel Xeon).", "PBEsol+U single point, 2 runs (9 atoms, 16 k-points, spin-polarised): 11 to 16 s each on 4 vCPUs (Intel Xeon).", "PBEsol+U search for the lowest filling of the orbitals (9 atoms, 16 k-points, spin-polarised, light settings): 36 s on 4 vCPUs (Intel Xeon).", "r²SCAN single point with independent-particle optics, 2 runs (9 atoms, 240 k-points, spin-polarised): 42 s (1 k-point for the optics, 26 empty bands) and 8.0 min (54 empty bands, k·p interpolation between the k-points) on 16 vCPUs (Intel Xeon).", "Together these used 5.0 vCPU-hours."]}}